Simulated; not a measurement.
{"material": "amorphous SiO₂/largely crystalline HfO₂ with an oxide layer of 50% Pm and 50% Sm, at 10.9×10¹⁴ cations/cm²", "family": "thinner and thicker dipole layers between amorphous silica and largely crystalline hafnia", "design": {"dopant": "Pm", "codopant": "Sm", "share": 50, "cations": 12}, "added_cations_1e14_per_cm2": {"Pm": 5.44, "Sm": 5.44}, "method": "Learned potentials made this structure. NEP89 quenched the two films, and PET-MAD relaxed them, and then, with every mass set to 25 u, melted the middle of the stack at 5000 K, held it at 3200 K for 4.5 ps, cooled it to 1400 K in 9 ps and then to 100 K, and relaxed it. r²SCAN in our DFT code at 500 eV (PAW, Γ point, dipole correction) then relaxed it for up to 12 steps, towards 0.12 eV/Å. Atoms tagged 0 stayed where the potentials put them, and those tagged 2 moved as one body. The undoped stacks' and crystalline oxides' values were calculated beforehand in our DFT code, with the same PAW files. A threshold shift is the vacuum step of a blank, which is the same stack with a layer of HfO₂, less this stack's. The learned potential is poor for open 4f shells, so it melted La in place of Pm, and only the DFT relaxation tells the two apart. There Pm is trivalent, with its 4f electrons held in the core, so their levels are left out of the gap. The learned potential is poor for open 4f shells, so it melted Y in place of Sm, and only the DFT relaxation tells the two apart. There Sm is trivalent, with its 4f electrons held in the core, so their levels are left out of the gap. The blank's layer has as many cations as this one. What HSE06 adds to the blank is taken from a blank with eight. No cell was tested for whether bonds still join the silica to the hafnia.", "check_against_measurements": "At this dose the method failed its check. With La, Al and Y, mean shifts from the blank were 0.37 V off, where predicting no shift gives 0.29, though the three came out in the measured order. From the stack with no layer, which wasn't the check's zero, they were 0.20 V off. The measured values were interpolated or scaled from other doses, and the other elements and quantities are unchecked at this one. No measured shift was compared for Pm. No measured shift was compared for Sm.", "limits": "There is no silicon channel, gate metal or fixed charge, and the layer was put at the interface by hand. The potentials have no explicit long-range electrostatics. PET-MAD's energies favour large dipoles more than r²SCAN's do, so it probably exaggerates differences between layers. The slab's free faces can set its gap. The melt's height is fixed by an assumed volume for each oxide, which the added thickness mostly repeats.", "note": "This is one small glass. Its step scatters from glass to glass by 0.6 to 1.2 V, depending on the layer, so only the mean of many is a prediction. A state's shares are as our DFT code divides it among the atoms, and another division would give other shares.", "caution": "Some of these results are doubtful; see the notes after them.", "zero_of_the_shifts": "The blank only adds HfO₂ to HfO₂, which should shift nothing, yet its vacuum step lies 0.41 ± 0.05 V from that of the stack with no layer, for an unknown cause. So the zero of these shifts is unsure by about that much, and those from the blank were mostly more negative than the measured ones.", "threshold_shift_of_all_cells_V": {"mean": -0.766, "standard_error": 0.071, "cells": 128, "mean_from_the_stack_with_no_layer": -0.356}, "r2SCAN": {"vacuum_step_hafnia_less_silica_eV": -0.44, "slab_gap_eV": 4.332, "highest_filled_state_shares": {"O": 0.95, "Si": 0.0, "Hf": 0.04, "Pm": 0.0, "Sm": 0.0}, "lowest_empty_state_shares": {"O": 0.61, "Si": 0.07, "Hf": 0.03, "Pm": 0.22, "Sm": 0.07}, "threshold_shift_V": -1.338, "largest_force_left_eV_per_angstrom": 0.097, "dopants": {"Pm": {"effective_coordination_number": 5.61, "oxygen_bond_angstrom": 2.387, "share_of_its_oxygens_on_Si": 0.38, "share_of_its_oxygens_on_Hf": 0.42}, "Sm": {"effective_coordination_number": 5.61, "oxygen_bond_angstrom": 2.322, "share_of_its_oxygens_on_Si": 0.4, "share_of_its_oxygens_on_Hf": 0.4}}, "Si_O_Si_bridges": 42, "oxygens_on_one_Si": 12, "O_O_bonds": 0}, "structure_from_the_learned_potentials": {"cell_angstrom": [10.5, 10.5, 30.0], "elements": "O O O Si O O Si Si O O O O O O Si O O Si Si O O O Si O O Si Si Si Si O O O Si Si O O O O O O O O O Si O Si O O O O O O Si Si Si O Si O Si O Si O O Si O Si Si O O O O O O O Hf O O O Hf O O O Hf O O O O Hf Hf Hf O Hf Hf Hf O Hf Hf O Hf O Hf Hf O O O Hf Hf O O O O O Hf O O O Hf O O O Hf Hf O Hf O Hf Hf O O O O O O O O O Hf O O O O O O O O O O Pm O O O Sm Sm O O Sm Sm O O O O Pm Sm Pm O Pm O Pm O O Sm O O Pm", "tags": "001010111011001110000110000011110101011110001100110011000111111100001100212122211211121222112121112111212212211112122212222121111112221122221212111111111111111111111111111111", "positions_angstrom": [[1.993, 1.491, 8.674], [4.124, 2.274, 7.277], [3.515, 9.458, 12.656], [9.264, 4.665, 5.752], [8.246, 9.747, 10.227], [5.684, 2.677, 5.245], [4.816, 10.488, 9.281], [5.373, 2.912, 9.856], [5.478, 2.889, 11.577], [8.797, 4.752, 7.307], [6.834, 0.566, 12.048], [0.817, 5.669, 9.349], [2.145, 7.383, 7.737], [10.11, 0.345, 8.429], [5.998, 7.454, 13.185], [1.385, 7.678, 12.44], [3.809, 3.284, 9.513], [0.971, 0.713, 7.666], [4.201, 2.12, 5.671], [4.209, 0.537, 5.309], [8.827, 8.846, 5.762], [2.774, 1.463, 12.61], [8.61, 0.21, 8.981], [0.707, 1.694, 6.384], [6.186, 9.282, 5.742], [2.077, 8.446, 6.504], [9.853, 7.606, 6.072], [4.667, 9.713, 6.13], [3.491, 1.641, 14.08], [7.124, 6.479, 13.801], [5.477, 8.328, 14.471], [6.358, 3.974, 9.12], [0.854, 7.152, 8.702], [9.279, 2.881, 10.514], [7.365, 2.613, 7.376], [3.55, 3.225, 14.433], [4.688, 10.034, 7.718], [3.524, 0.17, 10.257], [10.087, 6.523, 14.19], [0.707, 8.199, 9.921], [1.25, 10.178, 11.48], [10.065, 7.369, 7.698], [2.804, 2.816, 5.098], [7.881, 3.848, 8.294], [5.651, 1.389, 9.383], [6.162, 1.86, 12.806], [1.689, 9.894, 7.109], [1.978, 3.761, 7.375], [0.058, 5.363, 11.938], [6.807, 8.444, 12.162], [3.549, 8.567, 5.829], [7.71, 10.076, 7.765], [2.815, 0.044, 11.73], [0.945, 4.713, 10.651], [2.926, 2.761, 8.244], [8.186, 3.61, 5.079], [1.425, 3.113, 5.99], [5.712, 9.41, 10.08], [0.531, 8.734, 11.445], [8.528, 1.694, 9.66], [6.899, 9.701, 11.126], [8.836, 2.876, 12.024], [6.877, 2.837, 13.87], [0.76, 6.3, 13.104], [9.304, 6.249, 5.336], [7.235, 2.443, 5.754], [7.643, 9.903, 6.155], [7.726, 0.898, 5.463], [8.732, 4.143, 9.642], [0.396, 3.194, 10.403], [0.268, 4.088, 5.419], [0.856, 7.983, 5.521], [8.538, 4.771, 24.868], [9.649, 8.161, 21.244], [1.994, 3.018, 24.492], [5.262, 1.424, 17.363], [8.536, 1.272, 24.864], [0.522, 10.02, 23.107], [9.909, 8.269, 23.393], [4.39, 1.304, 21.209], [9.659, 3.137, 19.263], [0.52, 3.021, 23.105], [5.648, 8.282, 19.444], [9.644, 6.422, 19.154], [9.68, 4.806, 21.225], [3.245, 10.026, 22.909], [4.44, 8.194, 21.188], [1.995, 10.02, 24.494], [1.995, 6.518, 24.488], [7.245, 6.519, 24.496], [5.035, 1.132, 13.789], [2.995, 2.976, 20.799], [4.661, 8.271, 23.391], [2.976, 10.085, 20.785], [3.289, 8.271, 24.86], [8.174, 10.016, 20.814], [8.298, 6.478, 20.714], [10.338, 1.016, 17.507], [7.242, 3.019, 24.493], [1.908, 4.719, 20.996], [8.281, 3.003, 20.753], [0.557, 4.734, 19.499], [0.846, 1.27, 24.92], [5.615, 4.394, 17.348], [3.289, 4.769, 24.859], [9.908, 1.27, 23.393], [0.351, 1.333, 19.445], [6.098, 8.273, 24.921], [5.771, 3.018, 23.103], [5.228, 8.284, 17.415], [9.618, 1.291, 21.176], [7.083, 1.243, 20.932], [5.586, 1.253, 19.439], [3.247, 6.521, 22.905], [1.841, 1.277, 20.998], [5.773, 6.521, 23.106], [4.656, 1.269, 23.393], [0.848, 4.772, 24.918], [6.929, 10.02, 19.006], [8.496, 10.02, 22.909], [7.244, 10.02, 24.493], [9.907, 4.77, 23.393], [8.539, 8.27, 24.866], [5.699, 4.719, 19.471], [0.848, 8.267, 24.919], [3.072, 6.528, 20.856], [0.462, 8.3, 19.62], [6.829, 6.483, 19.045], [1.668, 6.617, 19.396], [7.255, 0.204, 15.911], [7.152, 4.744, 20.917], [8.495, 6.52, 22.91], [0.523, 6.519, 23.099], [6.097, 4.769, 24.917], [7.142, 8.245, 20.889], [4.322, 3.073, 19.274], [4.66, 4.769, 23.389], [6.095, 1.269, 24.919], [3.242, 3.015, 22.906], [3.288, 1.271, 24.868], [4.443, 4.812, 21.217], [8.493, 3.023, 22.909], [1.906, 8.37, 21.074], [5.775, 10.021, 23.1], [9.618, 8.719, 12.135], [2.936, 8.748, 15.917], [1.693, 2.948, 19.097], [9.899, 6.24, 16.643], [2.428, 4.718, 11.192], [0.623, 8.187, 17.519], [9.562, 9.899, 19.374], [5.092, 10.091, 16.096], [3.228, 7.823, 13.992], [4.376, 10.022, 19.332], [4.267, 6.453, 19.164], [3.739, 4.602, 12.738], [2.858, 7.146, 17.445], [2.104, 5.743, 13.795], [10.12, 9.767, 15.396], [3.841, 5.922, 16.012], [8.223, 7.83, 16.387], [6.226, 6.433, 16.334], [1.344, 10.18, 16.554], [8.462, 4.58, 13.488], [8.271, 4.62, 15.843], [3.328, 3.719, 16.915], [4.731, 6.58, 12.691], [8.622, 8.859, 14.139], [6.934, 2.938, 19.097], [2.986, 0.898, 15.418], [8.702, 9.833, 17.272], [1.637, 10.075, 19.103], [1.338, 5.062, 17.441], [7.177, 2.634, 16.607]]}, "structure_after_r2SCAN": {"cell_angstrom": [10.5, 10.5, 30.0], "elements": "O O O Si O O Si Si O O O O O O Si O O Si Si O O O Si O O Si Si Si Si O O O Si Si O O O O O O O O O Si O Si O O O O O O Si Si Si O Si O Si O Si O O Si O Si Si O O O O O O O Hf O O O Hf O O O Hf O O O O Hf Hf Hf O Hf Hf Hf O Hf Hf O Hf O Hf Hf O O O Hf Hf O O O O O Hf O O O Hf O O O Hf Hf O Hf O Hf Hf O O O O O O O O O Hf O O O O O O O O O O Pm O O O Sm Sm O O Sm Sm O O O O Pm Sm Pm O Pm O Pm O O Sm O O Pm", "tags": "001010111011001110000110000011110101011110001100110011000111111100001100212122211211121222112121112111212212211112122212222121111112221122221212111111111111111111111111111111", "positions_angstrom": [[1.993, 1.491, 8.674], [4.124, 2.274, 7.277], [3.696, 9.449, 12.582], [9.264, 4.665, 5.752], [8.368, 9.651, 10.151], [5.684, 2.677, 5.245], [4.902, 10.45, 9.268], [5.458, 2.844, 9.79], [5.681, 2.771, 11.494], [8.797, 4.752, 7.307], [7.036, 0.43, 12.005], [0.716, 5.654, 9.26], [2.145, 7.383, 7.737], [10.11, 0.345, 8.429], [6.252, 7.183, 12.945], [1.483, 7.574, 12.314], [3.871, 3.198, 9.528], [0.971, 0.713, 7.666], [4.201, 2.12, 5.671], [4.209, 0.537, 5.309], [8.827, 8.846, 5.762], [2.948, 1.46, 12.52], [8.624, 0.189, 8.96], [0.707, 1.694, 6.384], [6.186, 9.282, 5.742], [2.077, 8.446, 6.504], [9.853, 7.606, 6.072], [4.667, 9.713, 6.13], [3.724, 1.58, 13.966], [7.33, 6.151, 13.541], [5.812, 8.046, 14.258], [6.357, 3.987, 9.068], [0.854, 7.152, 8.702], [9.315, 2.814, 10.459], [7.365, 2.613, 7.376], [3.792, 3.154, 14.323], [4.688, 10.034, 7.718], [3.598, 0.156, 10.199], [10.225, 6.381, 14.076], [0.784, 8.229, 9.879], [1.369, 10.136, 11.504], [10.065, 7.369, 7.698], [2.804, 2.816, 5.098], [7.881, 3.848, 8.294], [5.748, 1.34, 9.299], [6.405, 1.765, 12.72], [1.689, 9.894, 7.109], [1.978, 3.761, 7.375], [0.079, 5.256, 11.843], [7.039, 8.245, 11.991], [3.549, 8.567, 5.829], [7.71, 10.076, 7.765], [2.934, 0.012, 11.684], [0.93, 4.665, 10.516], [2.926, 2.761, 8.244], [8.186, 3.61, 5.079], [1.425, 3.113, 5.99], [5.806, 9.376, 10.059], [0.624, 8.706, 11.422], [8.492, 1.668, 9.62], [7.048, 9.578, 11.069], [8.972, 2.72, 11.987], [7.094, 2.734, 13.814], [0.869, 6.188, 12.962], [9.304, 6.249, 5.336], [7.235, 2.443, 5.754], [7.643, 9.903, 6.155], [7.726, 0.898, 5.463], [8.714, 4.104, 9.659], [0.417, 3.14, 10.246], [0.268, 4.088, 5.419], [0.856, 7.983, 5.521], [8.978, 4.52, 24.55], [10.078, 7.864, 20.937], [2.434, 2.768, 24.174], [5.634, 1.287, 17.083], [8.976, 1.021, 24.546], [0.962, 9.769, 22.788], [10.348, 8.018, 23.075], [4.803, 1.056, 20.883], [10.078, 2.906, 18.995], [0.96, 2.77, 22.787], [6.05, 8.028, 19.153], [9.996, 6.128, 18.808], [10.097, 4.578, 20.916], [3.685, 9.775, 22.591], [4.857, 7.954, 20.864], [2.434, 9.768, 24.176], [2.434, 6.267, 24.17], [7.685, 6.268, 24.178], [5.24, 1.046, 13.653], [3.404, 2.734, 20.488], [5.1, 8.02, 23.072], [3.386, 9.854, 20.454], [3.728, 8.02, 24.542], [8.547, 9.8, 20.543], [8.708, 6.224, 20.404], [10.569, 0.847, 17.274], [7.681, 2.768, 24.174], [2.32, 4.459, 20.675], [8.689, 2.779, 20.45], [0.968, 4.483, 19.172], [1.286, 1.019, 24.602], [5.954, 4.188, 17.036], [3.729, 4.518, 24.54], [10.348, 1.018, 23.075], [0.73, 1.11, 19.168], [6.537, 8.022, 24.602], [6.21, 2.767, 22.784], [5.605, 7.981, 17.145], [10.021, 1.061, 20.886], [7.482, 1.034, 20.633], [5.981, 1.038, 19.133], [3.687, 6.27, 22.586], [2.247, 1.039, 20.698], [6.213, 6.27, 22.788], [5.096, 1.018, 23.074], [1.287, 4.521, 24.6], [7.283, 9.8, 18.738], [8.936, 9.769, 22.591], [7.684, 9.769, 24.174], [10.346, 4.519, 23.075], [8.979, 8.018, 24.548], [6.097, 4.486, 19.166], [1.288, 8.016, 24.601], [3.462, 6.27, 20.558], [0.855, 8.082, 19.337], [7.207, 6.246, 18.748], [2.011, 6.377, 19.149], [7.589, -0.011, 15.546], [7.556, 4.497, 20.609], [8.935, 6.269, 22.592], [0.963, 6.268, 22.78], [6.536, 4.518, 24.599], [7.566, 8.006, 20.578], [4.719, 2.856, 18.964], [5.099, 4.518, 23.07], [6.534, 1.018, 24.601], [3.682, 2.764, 22.587], [3.727, 1.02, 24.55], [4.86, 4.557, 20.916], [8.932, 2.772, 22.59], [2.331, 8.152, 20.759], [6.215, 9.77, 22.782], [9.707, 8.669, 12.077], [3.307, 8.624, 15.692], [2.109, 2.697, 18.76], [10.193, 6.04, 16.442], [2.436, 4.75, 10.955], [0.89, 7.952, 17.229], [9.954, 9.67, 19.15], [5.366, 9.898, 15.878], [3.462, 7.612, 13.766], [4.75, 9.794, 18.962], [4.644, 6.16, 18.882], [3.887, 4.414, 12.453], [3.215, 6.928, 17.169], [2.213, 5.571, 13.591], [10.378, 9.523, 15.071], [4.204, 5.732, 15.631], [8.488, 7.543, 16.114], [6.548, 6.196, 16.057], [1.607, 10.033, 16.253], [8.738, 4.416, 13.437], [8.613, 4.422, 15.7], [3.716, 3.545, 16.67], [4.966, 6.414, 12.359], [8.712, 8.656, 14.036], [7.355, 2.7, 18.758], [3.246, 0.874, 15.317], [9.006, 9.589, 17.04], [2.002, 9.845, 18.79], [1.71, 4.853, 17.136], [7.454, 2.454, 16.316]]}, "notes_on_the_results": {"known_limit": "Where our DFT code holds a lanthanide's 4f shell in the core, it uses pslibrary's PAW files with an added f projector. That projector was set by agreement with VASP, so a repeat in VASP isn't wholly independent. "}, "run_times": ["melt and quench of 2 cells with the learned potential PET-MAD, 64 runs (174 atoms): 3,325 to 5,804 s each on 4 vCPUs (AMD EPYC, Intel Xeon).", "r²SCAN relaxation in our DFT code, 128 runs (174 atoms): 193 to 1,130 s each on 16 vCPUs (AMD EPYC, Intel Xeon).", "HSE06 single point in our DFT code, 4 runs (174 atoms): 570 to 1,102 s each on 16 vCPUs (AMD EPYC, Intel Xeon)."]}